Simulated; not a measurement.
{"formula": "Co10Ge3O16", "space_group": "R-3m", "property": "band gap", "method": {"name": "HSE06, without phonons or spin–orbit coupling", "program": "dft", "known_error": "In our tests on 44 magnetic insulators of 3d metals, HSE06 missed the measured gap, mostly an edge of absorption, by 0.7 eV on average, and was usually too wide."}, "notes": ["The least direct gap is taken within one spin.", "Excitations within a partly filled d shell can absorb light far below this gap.", "The remaining notes are on the crystal's structure and ground state.", "r²SCAN+U can choose the wrong magnetic order, or give one to a crystal that really has none."], "structure": {"cell": {"a": 5.961, "c": 28.994}, "sites": [["Co", "3a", 0, 0, 0], ["Co", "9d", 0.5, 0, 0.5], ["Co", "18h", 0.1633, 0.8367, 0.5853], ["Ge", "3b", 0, 0, 0.5], ["Ge", "6c", 0, 0, 0.311], ["O", "6c", 0, 0, 0.1236], ["O", "6c", 0, 0, 0.3727], ["O", "18h", 0.1496, 0.8504, 0.4622], ["O", "18h", 0.1639, 0.8361, 0.7079]], "relaxed_in": "r²SCAN+U (U = 2.3 eV on Co)", "starting_structure": "a measured one from the Crystallography Open Database"}, "values": {"band_gap_eV": 3.24, "gap_type": "between opposite spins", "valence_top_at": "Γ", "conduction_bottom_at": "Γ", "least_direct_gap_eV": 3.27, "least_direct_gap_at": "Γ", "sizes_of_the_largest_moments_within_atomic_spheres_μB": {"Co": 2.64, "O": 0.1}}, "ground_state": {"method": "r²SCAN+U", "program": "dft", "energy_above_hull_meV_per_atom": 0, "band_gap_eV": 2.4, "magnetic_order": "ferrimagnetic"}, "notes_on_the_results": {"notes": ["The valence top is in the minority spin, and the conduction bottom in the other."]}, "run_times": {"this_property": ["HSE06 single point with band energies (29 atoms, 24 k-points, bands at 4 k-points, spin-polarised): 2.7 min on 16 vCPUs (AMD EPYC)."]}}